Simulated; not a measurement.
{"material": "amorphous SiO₂/largely crystalline HfO₂ with an oxide layer of 50% Ce and 50% Ge", "family": "dipole layers between amorphous silica and largely crystalline hafnia", "design": {"dopant": "Ge", "codopant": "Ce", "share": 50}, "added_cations_1e14_per_cm2": {"Ce": 3.63, "Ge": 3.63}, "method": "Learned potentials made this structure. NEP89 quenched the two films, and PET-MAD relaxed them, and then, with every mass set to 25 u, melted the middle of the stack at 5000 K, held it at 3200 K for 4.5 ps, cooled it to 1400 K in 9 ps and then to 100 K, and relaxed it. r²SCAN at 500 eV (PAW, Γ point, dipole correction) then relaxed it for up to 12 steps, towards 0.12 eV/Å. Atoms tagged 0 stayed where the potentials put them, and those tagged 2 moved as one body. The undoped stacks' and crystalline oxides' values were calculated beforehand in the DFT code, with the same PAW files. A threshold shift is the vacuum step of a blank, which is the same stack with a layer of HfO₂, less this stack's.", "check_against_measurements": "This method missed its check: for six elements, differences between mean shifts were 0.32 V off, where 0.25 was allowed and predicting no change gives 0.44. That supports a large change's direction, and not its size. The other quantities are unchecked. No measured shift was compared for Ce. No measured shift was compared for Ge.", "limits": "There is no silicon channel, gate metal or fixed charge, and the layer was put at the interface by hand. The potentials have no explicit long-range electrostatics. PET-MAD's energies favour large dipoles more than r²SCAN's do, so it probably exaggerates differences between layers. The slab's free faces can set its gap. The melt's height is fixed by an assumed volume for each oxide, which the added thickness mostly repeats.", "note": "This is one small glass. Its step scatters from glass to glass by 0.6 to 1.2 V, depending on the layer, so only the mean of many is a prediction. A state's shares are as the DFT code divides it among the atoms, and another division would give other shares.", "zero_of_the_shifts": "The blank only adds HfO₂ to HfO₂, which should shift nothing, yet its vacuum step lies 0.26 ± 0.05 V from that of the stack with no layer, for an unknown cause. So the zero of these shifts is unsure by about that much, and those from the blank were mostly more negative than the measured ones.", "threshold_shift_of_all_cells_V": {"mean": -0.392, "standard_error": 0.061, "cells": 122, "mean_from_the_stack_with_no_layer": -0.126}, "r2SCAN": {"vacuum_step_hafnia_less_silica_eV": -0.288, "slab_gap_eV": 0.923, "highest_filled_state_shares": {"O": 0.91, "Si": 0.0, "Hf": 0.05, "Ge": 0.0, "Ce": 0.04}, "lowest_empty_state_shares": {"O": 0.04, "Si": 0.0, "Hf": 0.0, "Ge": 0.0, "Ce": 0.96}, "threshold_shift_V": -1.077, "largest_force_left_eV_per_angstrom": 0.108, "dopants": {"Ce": {"effective_coordination_number": 4.21, "oxygen_bond_angstrom": 2.17, "share_of_its_oxygens_on_Si": 0.33, "share_of_its_oxygens_on_Hf": 0.72}, "Ge": {"effective_coordination_number": 4.18, "oxygen_bond_angstrom": 1.776, "share_of_its_oxygens_on_Si": 0.43, "share_of_its_oxygens_on_Hf": 0.36}}, "Si_O_Si_bridges": 42, "oxygens_on_one_Si": 13, "O_O_bonds": 0}, "structure_from_the_learned_potentials": {"cell_angstrom": [10.5, 10.5, 29.0], "elements": "O O O O O Si Si O Si Si Si Si O O O O O O Si O O O Si O Si Si O Si Si O O O O O O Si O O O O Si O O O O Si Si Si O O O Si Si Si O O O O O O O Si O O O Si O O Si Si O O Hf O O O Hf Hf O O O O Hf O O Hf O O Hf O Hf O O O Hf O O O O O Hf Hf O O O O O O O Hf O O O O O O O Hf Hf Hf Hf O O O O O Hf O O Hf Hf O O Hf Hf O O Hf Hf O Hf Hf O O O Ge O Ge Ce O Ce O O Ce O O O O O O Ce O Ge Ge O O O O", "tags": "000111011101001011000011101100111010001100010100101011000010011110001111122112112121112111222211122221122222211211121122211122222212112112111221111111111111111111111111", "positions_angstrom": [[0.65, 7.372, 8.475], [7.923, 1.244, 8.704], [8.606, 9.774, 5.691], [4.595, 1.816, 14.601], [3.121, 10.301, 10.477], [8.165, 6.513, 9.751], [7.054, 9.508, 6.134], [7.144, 6.32, 10.933], [8.077, 2.875, 9.098], [5.795, 5.839, 11.676], [3.577, 5.791, 7.066], [3.718, 1.454, 13.313], [9.646, 9.429, 7.998], [1.666, 3.479, 5.139], [8.932, 7.95, 9.965], [0.365, 2.667, 7.237], [0.619, 4.038, 11.644], [2.076, 6.505, 10.859], [6.63, 6.561, 6.869], [2.725, 1.775, 6.76], [2.504, 6.864, 6.467], [7.392, 6.573, 8.314], [4.619, 0.109, 11.022], [0.799, 1.104, 11.206], [7.246, 3.29, 12.085], [6.426, 0.661, 8.441], [5.645, 0.343, 9.802], [9.71, 4.177, 10.908], [10.016, 9.482, 6.43], [9.395, 3.806, 5.366], [9.516, 2.84, 9.929], [9.381, 5.415, 9.893], [9.254, 9.975, 12.996], [0.58, 0.2, 6.247], [7.64, 1.673, 11.878], [1.262, 1.297, 7.25], [8.175, 3.65, 7.679], [7.003, 2.709, 5.44], [7.025, 3.41, 10.176], [4.65, 5.969, 10.513], [0.353, 3.848, 6.09], [1.536, 0.612, 8.679], [5.041, 6.431, 7.158], [9.925, 9.073, 15.308], [3.737, 4.37, 6.32], [4.069, 9.042, 13.309], [5.783, 1.675, 5.749], [3.136, 2.977, 5.755], [9.443, 1.29, 14.935], [4.432, 2.27, 5.022], [4.615, 1.44, 11.936], [7.929, 3.869, 6.093], [3.161, 5.496, 10.12], [1.59, 0.14, 10.208], [6.676, 9.743, 7.706], [6.801, 7.912, 5.964], [5.627, 1.62, 7.384], [6.175, 0.134, 5.307], [4.96, 9.325, 11.952], [0.434, 5.36, 6.707], [0.163, 8.031, 6.014], [10.232, 8.472, 9.171], [0.576, 9.32, 10.262], [5.924, 4.291, 12.259], [3.194, 10.427, 13.531], [0.928, 6.899, 6.92], [2.892, 5.455, 8.497], [7.207, 5.324, 5.982], [9.002, 10.253, 14.58], [2.145, 3.825, 12.141], [2.987, 3.997, 10.754], [2.516, 2.514, 12.996], [6.842, 2.152, 18.426], [1.537, 0.18, 21.965], [10.281, 8.285, 23.975], [6.796, 6.255, 20.228], [6.666, 7.771, 18.521], [3.284, 1.596, 22.449], [4.848, 9.059, 18.16], [8.126, 3.566, 19.107], [6.786, 0.226, 23.92], [1.499, 1.848, 18.394], [10.282, 6.845, 22.452], [10.4, 9.462, 19.822], [2.993, 4.229, 19.605], [8.727, 5.301, 19.846], [5.033, 7.959, 22.162], [8.193, 6.252, 18.076], [1.575, 0.168, 19.794], [8.546, 8.721, 18.433], [5.034, 9.433, 23.55], [8.544, 5.431, 21.966], [3.283, 0.227, 23.921], [8.53, 7.957, 22.164], [3.425, 2.642, 18.438], [3.354, 1.385, 20.279], [8.843, 1.286, 18.33], [6.78, 8.285, 23.978], [5.033, 2.711, 22.158], [6.785, 5.476, 23.921], [5.034, 4.182, 23.549], [3.265, 7.95, 18.771], [5.419, 3.575, 18.991], [10.286, 5.476, 23.925], [3.284, 5.478, 23.923], [3.284, 8.287, 23.976], [8.544, 0.179, 21.966], [1.536, 5.43, 21.966], [10.286, 0.225, 23.923], [10.142, 2.74, 18.775], [6.76, 1.264, 20.308], [8.534, 2.708, 22.163], [3.212, 6.612, 20.372], [10.341, 1.387, 20.358], [2.463, 5.072, 13.167], [1.533, 7.958, 22.165], [0.322, 7.028, 13.171], [6.34, 7.044, 14.817], [3.282, 6.847, 22.45], [6.781, 6.846, 22.452], [1.534, 9.432, 23.551], [3.7, 3.508, 16.711], [10.426, 4.02, 20.37], [1.812, 9.341, 18.113], [5.038, 0.184, 21.965], [10.285, 3.035, 23.973], [8.534, 9.431, 23.551], [6.782, 3.037, 23.974], [1.536, 2.708, 22.161], [1.536, 4.181, 23.55], [8.481, 10.318, 19.754], [3.286, 3.036, 23.975], [6.874, 0.031, 18.079], [1.346, 5.4, 19.826], [6.783, 1.598, 22.45], [10.249, 6.701, 20.254], [6.673, 9.086, 20.142], [8.537, 4.182, 23.55], [5.079, 10.416, 19.802], [4.811, 1.21, 18.125], [4.87, 5.254, 19.875], [10.285, 1.595, 22.449], [5.035, 5.432, 21.964], [7.324, 5.36, 15.747], [4.899, 6.58, 18.42], [1.936, 6.662, 12.624], [10.234, 4.845, 18.148], [8.24, 2.543, 15.238], [9.205, 0.526, 11.224], [3.29, 9.356, 20.192], [10.471, 8.082, 18.022], [9.28, 3.571, 16.248], [5.567, 6.766, 12.937], [5.176, 3.895, 15.275], [8.134, 7.355, 13.941], [10.025, 6.495, 15.961], [6.629, 8.119, 16.53], [2.94, 7.916, 13.192], [1.696, 6.72, 18.27], [7.447, 10.24, 14.98], [5.795, 10.246, 16.275], [7.253, 3.088, 13.899], [8.882, 5.284, 16.672], [9.739, 7.458, 14.484], [4.777, 5.82, 15.314], [8.645, 4.154, 12.102], [6.848, 2.281, 16.358], [5.0, 8.799, 14.609]]}, "structure_after_r2SCAN": {"cell_angstrom": [10.5, 10.5, 29.0], "elements": "O O O O O Si Si O Si Si Si Si O O O O O O Si O O O Si O Si Si O Si Si O O O O O O Si O O O O Si O O O O Si Si Si O O O Si Si Si O O O O O O O Si O O O Si O O Si Si O O Hf O O O Hf Hf O O O O Hf O O Hf O O Hf O Hf O O O Hf O O O O O Hf Hf O O O O O O O Hf O O O O O O O Hf Hf Hf Hf O O O O O Hf O O Hf Hf O O Hf Hf O O Hf Hf O Hf Hf O O O Ge O Ge Ce O Ce O O Ce O O O O O O Ce O Ge Ge O O O O", "tags": "000111011101001011000011101100111010001100010100101011000010011110001111122112112121112111222211122221122222211211121122211122222212112112111221111111111111111111111111", "positions_angstrom": [[0.65, 7.372, 8.475], [7.923, 1.244, 8.704], [8.606, 9.774, 5.691], [4.548, 1.767, 14.551], [3.112, 10.287, 10.427], [8.136, 6.539, 9.759], [7.054, 9.508, 6.134], [7.093, 6.371, 10.924], [8.058, 2.877, 9.08], [5.719, 5.884, 11.622], [3.577, 5.791, 7.066], [3.643, 1.492, 13.267], [9.646, 9.429, 7.998], [1.666, 3.479, 5.139], [8.923, 7.964, 9.959], [0.365, 2.667, 7.237], [0.554, 4.043, 11.642], [1.993, 6.533, 10.792], [6.63, 6.561, 6.869], [2.725, 1.775, 6.76], [2.504, 6.864, 6.467], [7.392, 6.573, 8.314], [4.588, 0.144, 10.996], [0.783, 1.115, 11.185], [7.163, 3.322, 12.009], [6.426, 0.661, 8.441], [5.647, 0.356, 9.801], [9.665, 4.201, 10.889], [10.016, 9.482, 6.43], [9.395, 3.806, 5.366], [9.49, 2.862, 9.91], [9.349, 5.44, 9.881], [9.209, 10.067, 12.902], [0.58, 0.2, 6.247], [7.607, 1.701, 11.781], [1.262, 1.297, 7.25], [8.175, 3.65, 7.679], [7.003, 2.709, 5.44], [6.978, 3.414, 10.12], [4.596, 6.046, 10.449], [0.353, 3.848, 6.09], [1.536, 0.612, 8.679], [5.041, 6.431, 7.158], [9.753, 9.178, 15.204], [3.737, 4.37, 6.32], [3.93, 9.1, 13.237], [5.783, 1.675, 5.749], [3.136, 2.977, 5.755], [9.325, 1.398, 14.828], [4.432, 2.27, 5.022], [4.525, 1.499, 11.874], [7.929, 3.869, 6.093], [3.112, 5.536, 10.108], [1.581, 0.139, 10.204], [6.676, 9.743, 7.706], [6.801, 7.912, 5.964], [5.627, 1.62, 7.384], [6.175, 0.134, 5.307], [4.922, 9.382, 11.949], [0.434, 5.36, 6.707], [0.163, 8.031, 6.014], [10.23, 8.469, 9.171], [0.566, 9.327, 10.255], [5.832, 4.32, 12.134], [3.05, 10.488, 13.407], [0.928, 6.899, 6.92], [2.892, 5.455, 8.497], [7.207, 5.324, 5.982], [8.855, 10.372, 14.472], [2.079, 3.9, 12.156], [2.941, 4.058, 10.784], [2.487, 2.617, 13.031], [6.658, 2.378, 18.25], [1.352, 0.403, 21.745], [10.096, 8.508, 23.755], [6.618, 6.466, 20.003], [6.507, 7.985, 18.351], [3.099, 1.82, 22.229], [4.678, 9.276, 17.965], [7.95, 3.796, 18.87], [6.601, 0.45, 23.7], [1.309, 2.049, 18.178], [10.097, 7.068, 22.232], [10.227, 9.667, 19.625], [2.82, 4.449, 19.353], [8.558, 5.509, 19.652], [4.848, 8.183, 21.942], [8.076, 6.485, 17.875], [1.389, 0.379, 19.579], [8.364, 8.957, 18.255], [4.849, 9.656, 23.33], [8.36, 5.654, 21.746], [3.098, 0.45, 23.702], [8.345, 8.18, 21.944], [3.228, 2.842, 18.219], [3.164, 1.604, 20.05], [8.657, 1.495, 18.13], [6.595, 8.509, 23.758], [4.848, 2.934, 21.938], [6.6, 5.699, 23.701], [4.849, 4.406, 23.329], [3.079, 8.18, 18.559], [5.224, 3.842, 18.651], [10.101, 5.699, 23.705], [3.099, 5.701, 23.703], [3.099, 8.51, 23.756], [8.36, 0.403, 21.746], [1.351, 5.653, 21.746], [10.101, 0.448, 23.703], [9.966, 2.946, 18.551], [6.571, 1.501, 20.1], [8.349, 2.931, 21.943], [3.032, 6.827, 20.147], [10.147, 1.597, 20.134], [2.32, 5.18, 13.153], [1.348, 8.181, 21.945], [0.162, 7.162, 12.995], [6.213, 7.153, 14.746], [3.097, 7.07, 22.231], [6.596, 7.07, 22.232], [1.349, 9.656, 23.331], [3.399, 3.569, 16.412], [10.249, 4.233, 20.156], [1.621, 9.561, 17.91], [4.853, 0.407, 21.745], [10.1, 3.259, 23.753], [8.349, 9.654, 23.331], [6.597, 3.26, 23.754], [1.351, 2.931, 21.941], [1.351, 4.405, 23.33], [8.314, 10.54, 19.565], [3.101, 3.259, 23.755], [6.694, 0.247, 17.882], [1.178, 5.608, 19.62], [6.598, 1.821, 22.23], [10.076, 6.917, 20.026], [6.493, 9.32, 19.952], [8.352, 4.405, 23.33], [4.889, 10.631, 19.603], [4.642, 1.438, 17.931], [4.684, 5.479, 19.643], [10.1, 1.818, 22.229], [4.85, 5.656, 21.744], [7.244, 5.483, 15.574], [4.72, 6.81, 18.214], [1.788, 6.74, 12.538], [10.08, 5.051, 17.944], [8.12, 2.655, 15.122], [9.179, 0.567, 11.149], [3.101, 9.568, 19.992], [10.277, 8.268, 17.845], [9.158, 3.694, 16.11], [5.418, 6.776, 12.888], [5.007, 4.001, 15.173], [7.973, 7.523, 13.776], [9.926, 6.604, 15.753], [6.518, 8.305, 16.369], [2.787, 8.006, 13.066], [1.521, 6.934, 18.058], [7.287, 10.387, 14.764], [5.611, 10.462, 16.093], [7.129, 3.119, 13.76], [8.784, 5.433, 16.524], [9.578, 7.581, 14.321], [4.676, 5.931, 15.318], [8.572, 4.173, 12.048], [6.699, 2.442, 16.188], [4.807, 8.854, 14.558]]}, "run_times": ["melt and quench of 2 cells with the learned potential PET-MAD, 64 runs (168 atoms): 2,917 to 5,629 s each on 4 vCPUs (AMD EPYC, Intel Xeon).", "r²SCAN relaxation, 128 runs (168 atoms): 474 to 12,619 s each on 16 vCPUs (AMD EPYC, Intel Xeon).", "HSE06 single point, 4 runs (168 atoms): 518 to 1,249 s each on 16 vCPUs (AMD EPYC, Intel Xeon)."]}